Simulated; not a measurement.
{"material": "amorphous Hf₃₆Ta₃₃Si₃₁ oxide", "nominal_atomic_percent": {"Hf": 11.37, "O": 68.4, "Si": 9.79, "Ta": 10.43}, "how_its_cells_were_made": "The learned potential PET-MAD-S 1.6 cooled 6 melts of about 99 atoms (starting temperature 4400 to 4500 K) at 96 to 99 K/ps, with its pressure corrected to DFT's, to 45% of their starting temperature, and then to 300 K in a few ps. VASP, in r²SCAN+rVV10 without spin, then relaxed each glass's atoms and volume at 0 K. Springs kept the hot anions from pairing. So fast a quench leaves more disorder than a real glass has, and the composition may really crystallise or unmix.", "cell": "Number 4 of 6. One cell's values scatter about the glass's.", "atoms_in_the_cell": {"Hf": 11, "O": 67, "Si": 10, "Ta": 10}, "structure": {"method": "A learned potential's quench, last relaxed in r²SCAN+rVV10 by our DFT code.", "cubic_cell_side_angstrom": 10.967, "positions_angstrom": {"Hf": [[3.12, 0.75, 4.66], [1.67, 10.0, 10.0], [6.27, 2.02, 3.79], [9.91, 8.0, 10.18], [6.4, 9.75, 3.45], [7.79, 1.31, 1.13], [4.51, 2.87, 8.31], [9.63, 4.23, 10.38], [8.85, 9.82, 6.92], [8.15, 3.64, 6.99], [9.88, 9.88, 1.9]], "O": [[1.62, 10.65, 8.19], [4.34, 8.22, 6.37], [7.22, 8.39, 7.59], [9.14, 9.55, 8.98], [2.71, 2.59, 8.95], [4.23, 2.51, 4.52], [5.88, 2.15, 1.58], [7.7, 5.13, 10.75], [5.43, 5.87, 5.26], [8.4, 10.33, 0.47], [10.62, 9.01, 3.54], [9.95, 4.75, 1.59], [8.21, 8.92, 2.71], [9.17, 2.62, 0.55], [2.19, 6.08, 9.77], [10.01, 3.05, 6.37], [3.37, 5.21, 3.31], [4.42, 0.63, 10.96], [10.2, 6.1, 9.48], [2.4, 0.73, 2.84], [8.13, 2.79, 2.94], [5.19, 0.27, 4.26], [7.8, 7.96, 10.53], [4.82, 1.13, 7.23], [4.35, 4.12, 6.82], [10.83, 5.93, 6.48], [3.26, 8.41, 9.03], [9.79, 8.26, 6.15], [5.64, 9.5, 10.0], [0.6, 8.12, 8.97], [1.07, 4.34, 7.87], [6.92, 6.31, 2.23], [2.6, 7.44, 4.26], [7.02, 0.93, 10.22], [2.15, 4.15, 5.33], [7.36, 7.22, 5.08], [9.25, 6.43, 3.55], [1.69, 0.62, 0.22], [3.28, 9.24, 0.26], [2.72, 7.01, 1.51], [0.8, 2.53, 1.89], [10.03, 7.31, 1.15], [5.06, 3.16, 10.22], [7.41, 5.51, 7.45], [4.99, 8.43, 3.93], [10.65, 3.83, 3.99], [0.55, 3.63, 10.28], [2.32, 6.83, 7.18], [5.83, 4.09, 3.74], [9.05, 3.61, 8.7], [9.8, 0.84, 2.27], [7.28, 0.04, 7.77], [7.95, 9.74, 5.08], [10.37, 0.04, 6.7], [8.12, 4.54, 5.11], [7.28, 0.49, 2.9], [7.1, 1.84, 5.72], [5.02, 6.52, 10.87], [3.28, 2.59, 1.18], [6.65, 2.64, 7.98], [4.9, 6.62, 8.12], [2.89, 9.84, 5.06], [0.8, 6.14, 2.94], [0.06, 9.46, 0.19], [0.33, 1.85, 8.31], [1.7, 1.29, 6.01], [5.57, 9.72, 1.59]], "Si": [[2.38, 6.44, 3.01], [1.18, 3.05, 8.93], [6.42, 1.27, 7.1], [0.78, 0.71, 7.23], [2.04, 1.58, 1.49], [10.29, 6.18, 2.3], [4.68, 2.2, 0.48], [3.65, 7.56, 7.69], [4.74, 10.06, 0.29], [3.69, 8.49, 4.84]], "Ta": [[9.13, 8.24, 4.4], [4.06, 4.35, 4.93], [3.3, 7.2, 10.7], [6.39, 6.91, 6.88], [7.04, 5.56, 4.07], [0.78, 6.3, 8.18], [0.31, 4.22, 5.76], [7.4, 10.16, 9.74], [10.01, 2.9, 2.46], [6.86, 6.56, 0.4]]}}, "density": {"method": "The volume that VASP's r²SCAN+rVV10 gave after the learned potential's quench.", "known_error": "It was 4% from the measured density (root mean square) in 45 oxide glasses and dense films.", "g_per_cm3": 6.45}, "thermal_conductivity": {"method": "Calculated by the harmonic theory of Allen and Feldman, in r²SCAN+rVV10 without spin, by our plane-wave PAW DFT code. That relaxed the cell's atoms again at its volume, to 0.003 eV/Å, and found its force constants by perturbation theory, at 500 eV and Γ. They were interpolated to 4×4×4 wavevectors, with the long-ranged forces of the Born charges. A mode's diffusivity sums its couplings to the others by the heat flux, and we gave that sum's delta function a Gaussian's standard deviation of 1.2 meV, which is four spacings of the lower half of the modes. The modes have Bose–Einstein statistics, and the structure is frozen at every temperature. Anharmonicity, the long free paths of sound waves, any electrons' heat and a film's interfaces are left out.", "known_error": "It usually reads low, and it failed its check on films. For about 55 bulk oxide glasses at room temperature, it gave a median 0.8 of the measured value, and 0.65 to 1.1 for eight in ten. About a quarter of those were measured as diffusivities, which we multiplied by our own heat capacities. For 19 oxide and nitride films the median was 0.8 too, but that range was 0.5 to 1.6, and it predicted the changes between one laboratory's films no better than assuming none. In–Zn and In–Ga–Zn oxides read 0.45 to 0.75, and no oxide of Hf or Zr could be checked. Other temperatures are nearly unchecked, and the cold values can be much lower still, as Si₃N₄'s was at 100 K.", "at_300_k_w_per_m_k": 0.631, "along_x_y_and_z_at_300_k_w_per_m_k": [0.665, 0.544, 0.684], "by_temperature_w_per_m_k": {"100 K": 0.332, "150 K": 0.444, "200 K": 0.524, "250 K": 0.585, "300 K": 0.631, "400 K": 0.695, "500 K": 0.734, "600 K": 0.759}}, "dielectric_response": {"method": "Perturbation theory in r²SCAN+rVV10 by our DFT code, on a shifted 2×2×2 mesh, with the ions' part from the harmonic modes at Γ. One soft mode can dominate that part in a cell.", "known_error": "These weren't themselves checked against measurements. In 356 oxide cells both constants were a median 2% above those of a method in VASP, whose static constant erred by about 25% against measured oxides. That one was 1.6 to 1.8 times too high for five of nine films with much La or Zr, and only 0.4 to 0.6 of the four highest measured constants, those of Nb₂O₅, SrTa₂O₆, LaLuO₃ and a bismuth borate.", "electronic_dielectric_constant": 3.57, "static_dielectric_constant": 11.5, "mean_born_charges_e": {"Hf": 4.84, "O": -2.18, "Si": 3.69, "Ta": 5.6}}, "run_times": ["r²SCAN+rVV10 relaxation, perturbation theory with a field and Allen–Feldman sums in our DFT code (98 atoms): 868 s on 16 vCPUs (Intel Xeon)."]}